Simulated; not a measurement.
{"formula": "Ta3Fe", "space_group": "Pm-3n", "property": "Bader charges", "method": {"name": "r²SCAN, with Bader's analysis of the density", "program": "our DFT code", "known_error": "In our tests on over 100 crystals, our DFT code's and VASP's mean charges of an element differed by 0.01 e in the median, and by about 0.3 e at most, in perchlorates, where our DFT code's match a calculation with all the electrons."}, "notes": ["A Bader charge is not an oxidation state: in a salt it's usually smaller, and in an alloy it also counts how the atoms share the space.", "Our own script averages the atoms' charges, and gives any maximum of the density on a bond between two like atoms of a non-metal or metalloid to those atoms.", "Electrons between the atoms, as in an electride, count as an atom's unless the density has a maximum there.", "The values leave out spin–orbit coupling.", "The remaining notes are on the crystal's structure and ground state.", "r²SCAN puts the magnetic metals Cr, Fe and Co too low in energy beside many of their compounds, so one that has been made can seem unstable, most of all where that element is among its competing phases.", "r²SCAN can give a metal moments that are too large, or that the real one lacks, and can choose the wrong order."], "caution": "The crystal's structure or ground state is in some doubt; see the notes after the results.", "structure": {"cell": {"a": 5.088}, "sites": [["Ta", "6c", 0.25, 0, 0.5], ["Fe", "2a", 0, 0, 0]], "relaxed_in": "r²SCAN", "starting_structure": "a calculated one from the Alexandria database"}, "values": {"mean_charges_e": {"Ta": 0.29, "Fe": -0.88}, "mean_basin_volumes_Å3": {"Ta": 16.7, "Fe": 15.7}}, "ground_state": {"method": "r²SCAN", "program": "our DFT code", "energy_above_hull_meV_per_atom": 65, "magnetic_order": "antiferromagnetic"}, "notes_on_the_results": {"notes": ["The remaining notes are on the crystal's structure and ground state.", "Another structure of this formula, one from Alexandria in space group P4/mmm, lies 21 meV per atom below the crystal."]}, "run_times": {"this_property": ["Our DFT code, r²SCAN single point with Bader charges (16 atoms, 7×7×7 k-mesh, spin-polarised): 26 s on 16 vCPUs (AMD EPYC)."]}}